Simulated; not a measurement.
{"formula": "HgCN2", "space_group": "P2_1/c", "property": "large polarons", "method": {"name": "r²SCAN+rVV10, by Fröhlich's model and Feynman's solution of it, from the band masses, the Born charges and the vibrations at Γ, with the response to a field in r²SCAN", "program": "dft", "known_error": "In our tests on six simple semiconductors and halides, the electrons' coupling lay within 20% of the value that follows from measurements in five (listed by Devreese, arXiv:cond-mat/0004497) and was half of it in CuCl (whose measured phonon we took from memory), and holes, edges of d or f bands and compounds of Pb, Bi or Po weren't tested."}, "notes": ["Spin–orbit coupling is left out. Where the edge is made of the p, d or f levels of Hg, it can change a mass severalfold, and the other values change with the mass.", "Masses are in electron masses, at the polar phonons' energy from each band edge, and α is the Fröhlich coupling. The model leaves out short-range forces, which can trap a carrier whatever its α.", "Here k is in the reciprocal vectors of the cell that is given.", "The remaining notes are on the crystal's structure and ground state.", "The gap in r²SCAN+rVV10 is typically 20 to 30% too narrow, by our tests."], "caution": "The crystal's structure or ground state is in some doubt; see the notes after the results.", "values": {"electron_frohlich_coupling": 4.19, "electron_polaron_binding_meV": 119, "electron_polaron_mass_m_e": 4.1, "hole_frohlich_coupling": 3.49, "hole_polaron_binding_meV": 102, "hole_polaron_mass_m_e": 2.6, "mean_longitudinal_polar_phonon_meV": 28}, "structure": {"cell": {"a": 5.488, "b": 6.997, "c": 6.724, "beta": 111.48}, "sites": [["Hg", "4e", 0.0075, 0.1138, 0.2557], ["C", "4e", 0.434, 0.6386, 0.7753], ["N", "4e", 0.1835, 0.6385, 0.7086], ["N", "4e", 0.3344, 0.1365, 0.6702]], "relaxed_in": "r²SCAN+rVV10", "starting_structure": "a calculated one from the Materials Project"}, "ground_state": {"method": "r²SCAN+rVV10", "program": "dft", "energy_above_hull_meV_per_atom": 439, "magnetic_order": "none"}, "notes_on_the_results": {"notes": ["ε∞ is 4.56 and ε₀ is 11.2, and 1/ε∞ − 1/ε₀, as a mean over directions, is 0.137. The longitudinal polar modes that screen most lie between 13 and 59 meV. One mean stands for them only roughly.", "Electrons, at a point near k = (0, 0.25, 0): the conductivity mass is 1.2, and α uses ⟨√m⟩² = 1.5. Summed over the polar modes, α is 4.19, and with a mean phonon of 27 meV the length √(ħ/2mω) is 9.8 Å. The polaron is bound by 119 meV, and its mass is 4.1. With the band's anisotropy, the coupling is taken to add to the polaron's mass as α = 4.77 would in a round band. By direction and band, the masses run from about 0.56 to 4.9 or more, so one mass stands for them only roughly.", "Holes, at a point near k = (0.38, 0, −0.33): the conductivity mass is 1.0, and α uses ⟨√m⟩² = 1.2. Summed over the polar modes, α is 3.49, and with a mean phonon of 28 meV the length √(ħ/2mω) is 10.9 Å. The polaron is bound by 102 meV, and its mass is 2.6. With the band's anisotropy, the coupling is taken to add to the polaron's mass as α = 3.96 would in a round band. By direction and band, the masses run from about 0.56 to 1.9 or more, so one mass stands for them only roughly.", "The remaining notes are on the crystal's structure and ground state.", "Another structure of this formula, one from the Materials Project in space group Pbca, lies 29 meV per atom below the crystal."]}, "run_times": {"this_property": ["r²SCAN+rVV10 finite-difference Γ-point phonons with their ground state (16 atoms, 72 k-points): 4.7 min on 16 vCPUs (AMD EPYC).", "r²SCAN DFPT permittivity and Born charges with their ground state (16 atoms, 72 k-points, 360-point k-mesh for the field's response in a reduced basis): 3.8 min on 16 vCPUs (Intel Xeon).", "r²SCAN+rVV10 single point with band energies, 2 runs (16 atoms, 40 k-points): 9 s (bands at 197 k-points) and 24 s (bands at 196 k-points) on 16 vCPUs (AMD EPYC).", "r²SCAN+rVV10 single point with band energies (16 atoms, 40 k-points, bands at 1 k-point): 17 s on 4 vCPUs (AMD EPYC).", "Together these used 2.4 vCPU-hours."]}}